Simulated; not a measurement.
{"formula": "V2Pt9Ga", "space_group": "P4/mmm", "property": "altermagnetism and spin splitting", "method": {"name": "r²SCAN", "program": "dft", "known_error": "Its classing of a given order agreed with a second analysis for all 137 antiferromagnets in our tests, so it is as sure as the calculated order and structure."}, "notes": ["The values leave out spin–orbit coupling.", "The remaining notes are on the crystal's structure and ground state.", "r²SCAN can give a metal moments that are too large, or that the real one lacks, and can choose the wrong order."], "values": {"is_altermagnet": false, "largest_spin_moment_within_a_sphere_μB": 1.41}, "structure": {"cell": {"a": 3.891, "c": 11.765}, "sites": [["V", "2g", 0, 0, 0.3301], ["Pt", "1c", 0.5, 0.5, 0], ["Pt", "2e", 0, 0.5, 0.5], ["Pt", "2h", 0.5, 0.5, 0.3347], ["Pt", "4i", 0, 0.5, 0.1706], ["Ga", "1a", 0, 0, 0]], "relaxed_in": "r²SCAN", "starting_structure": "a calculated one from the Alexandria database"}, "ground_state": {"method": "r²SCAN", "program": "dft", "energy_above_hull_meV_per_atom": 2, "magnetic_order": "antiferromagnetic"}, "notes_on_the_results": {"notes": ["In the calculated order, spins are parallel out to 3.89 Å, and opposed in all of the V–V pairs at 4.00 Å and in none at 5.50 Å. The real crystal's pattern can be another.", "It isn't an altermagnet, since a translation takes one spin's atoms to the other's, which makes the two spins' bands the same at every k-point. None of the orders that were searched is one."]}}